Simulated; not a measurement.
{"property": "capture of carriers at a defect's level", "host": "zinc-blende GaAs", "formula": "GaAs", "space_group": "F-43m", "defect": "Ga on a site of As next to an interstitial Li", "symbol": "Ga_As–Li_i", "level": "(+1/0)", "series": ["Capture at the levels of Ga_As–Li_i in zinc-blende GaAs", "Capture at the (+1/0) level of Ga_As in zinc-blende GaAs, alone and with a neighbouring defect", "Capture at the (+1/0) level of Li_i in zinc-blende GaAs, alone and with a neighbouring defect"], "method": "Every value is calculated by DFT, and not measured, in our plane-wave PAW DFT code. Each is under its method's name: the screened hybrid HSE06; DD-r²SCAN, which is r²SCAN with a share of 1/ε∞ = 0.086 of unscreened exact exchange; the middle-range hybrid HISS; or plain r²SCAN, whose gap is too narrow. The cell has 216 sites, on r²SCAN's lattice, with one mean-value k-point and smooth cutoffs centred on 300 eV (HSE06 and HISS) and 360 eV (DD-r²SCAN and r²SCAN). The defect's runs and the band edges take large frozen cores for As. Each charge's start came from a search of many sites, shapes and spins in r²SCAN and HSE06, on an earlier build. HSE06 relaxed those starts. To find two states that a downhill path joins, one charge's structure is then given the other charge and relaxed. Each method relaxed both states at those spins, and followed each along the line through the minima, with closed shells kept unpolarised. Lower electronic states were searched for at both minima's structures, and not at the other points. The points take a looser SCF tolerance than the default, which moved a test's energy by under 0.2 meV. Where the carrier leaves its orbital on the defect, the difference of the two curves is extended as a straight line. Levels have Kumagai and Oba's correction (Phys. Rev. B 89, 195205), and count from that method's own band edges. The ions beyond the cell are added, as a second vibration that a point charge displaces, to the relaxation energies, Huang–Rhys factors, light, barriers and cross-sections. Cross-sections follow Alkauskas, Yan and Van de Walle (Phys. Rev. B 90, 075202), on each method's anharmonic curves. All take HSE06's electron–phonon coupling with the bands within 26 meV of the edge, uncorrected for the cell's charge, and a point charge's Sommerfeld factor at HSE06's harmonic mean mass. That analysis is by our own code. There is no spin–orbit coupling, dispersion term, vibrational entropy or narrowing of the gap by vibrations.", "lab_check": {"result": "This kind missed most of the marks that were set before it was compared with measurements. Only its levels passed. The figures are HSE06's, mostly for Si, Ge and GaN, and no gate oxide or silicon nitride was checked.", "levels": "Passed in HSE06 and DD-r²SCAN, and missed in the other two. 55 of 57 were found, and missed by 0.13 eV on average (10% of the gap), and by up to 0.67. DD-r²SCAN's missed by 0.13, HISS's by 0.18 and r²SCAN's by 0.28. Differences within a host missed by 0.14 eV, which is 90% of their mean size, though those over 0.2 eV had the right sign in 93% of pairs. The only three in oxides (Ga₂O₃ and ZnO) were all about 0.4 eV too shallow (34 to 71% of their depth). HSE06's gaps of GaN and AlN are 8% too narrow, and the other hybrids' 5 to 16% too wide. Oxides' gaps may be further off.", "relaxation_energies": "Missed. 20 were too large by 0.17 eV on average (53% of the measured mean), as an offset and not a factor, and the other hybrids' were larger still. In GaN about 0.07 eV of that comes from how the measured ones are defined. Changes within a host were good to 28%, and those over 0.1 eV had the right sign in 96% of pairs. Ten phonon energies were 37% too low, largely as they leave out the ions beyond the cell.", "light": "Missed. All 16 energies were too low, by 0.45 eV on average (17%; DD-r²SCAN's missed by 12% and HISS's by 11%) and by up to 1.3 in ZnO, though changes over 0.2 eV within a host all had the right sign. Ten widths in GaN were within 11% on average, but their order was unreliable.", "cross_sections": "Missed badly. 30 of 44 got a value. The 16 that release under three times their relaxation energy were off by a median factor of 10, and by up to 10⁵. The other 14 were off by a median factor of about 6,000, and by up to 10¹⁰ or more, nearly all too low, as were all 7 at attractive centres.", "barriers": "Missed. The cross-sections' own had a value for only 11, which missed by 0.02 eV on average, or as much as their size. Of the 16 classical barriers on the curves, 8 were under 0.1 eV, and the rest were 0.12 to 2.3 eV. So a high barrier or a small cross-section here doesn't show that the real capture is slow."}, "known_error": "A random sample, of 69 levels of 25 defects, was repeated in HSE06 in a cell about twice as large, at one k-point. In gaps over 2 eV the levels moved by 0.3% of the gap on average, the relaxation energies by 1.5% of their mean and the barriers by 5% of theirs. In narrower gaps those were 1.3%, 7% and 27%, the last mostly in a few cases. Cross-sections typically moved under twofold, but at worst by over 10⁵ (in Ge). By the later, fuller set of those repeats, about one in nine distances between the minima, and one in seven Huang–Rhys factors, moved by 10% or more. Searching 26 crossings in all coordinates changed their barriers by about 20% of their mean, and lowered 5 by over 0.1 eV. In a small cell, VASP's HSE06 repeated 172 sums of the two relaxation energies to 0.3% of their mean in the wider gaps, and to 0.5% in the narrower. In one more it ended in another electronic state, and was 55% higher. A barrier that rests on an extended curve is rough. Searching 61 defects again, with three times the random moves, found a lower state at 7 of their 183 stable charges (4%).", "definitions": "Q is the mass-weighted distance along the straight line from the higher charge's minimum (x = 0) to the lower's (x = 1). A charge's relaxation energy is its energy at the other's structure above its own minimum. Its phonon energy is from the cell's curvature along Q about that minimum, and its Huang–Rhys factor counts the phonons in its relaxation. A barrier on the curves is the least classical energy at which the two states meet, with the carrier at its band's edge. Tunnelling or a crossing off the line can make a real activation energy far lower, and a repulsive centre's field adds to it. Marcus's is (released − λ)²/4λ, for the mean relaxation energy λ, where the two are within twofold. A capture is inverted if it releases more than the final charge's relaxation energy. Light's energies are vertical ones, between the level and that band's edge. They're given where they lie in the gap and both charges keep the carrier on the defect, and don't show that it glows. A width is at half height, for a Gaussian. It takes one vibration along the line for all those in the cell, and so is narrower than they would give wherever soft and stiff ones both take part. A cross-section is for direct capture by many phonons alone, into one final structure, and is the coefficient over √(3kT/m), with the density-of-states mass. It leaves out capture through excited or hydrogen-like states, other vibrations, Auger capture and light, so a real one can be far larger. The carrier is taken to be in its band, though many oxides trap holes by themselves. A host's atom between the sites, with an empty site beside it, has sometimes just swung aside by about 1 Å, with its bonds whole. A small v is a vacancy.", "notes_with_values_in_HSE06_unless_they_name_another_method": ["Some of these results are doubtful; see the notes after them."], "band_gap_eV": {"HSE06": 1.35, "DD-r²SCAN": 1.35, "HISS": 1.72, "r²SCAN": 0.96}, "level_above_valence_band_eV": {"HSE06": 0.19, "DD-r²SCAN": 0.13, "HISS": 0.32, "r²SCAN": 0.02}, "distance_between_the_minima_u½Å": {"HSE06": 3.22, "DD-r²SCAN": 2.29, "HISS": 4.02, "r²SCAN": 1.4}, "longest_move_of_an_atom_Å": {"HSE06": 0.29, "DD-r²SCAN": 0.19, "HISS": 0.38, "r²SCAN": 0.09}, "part_of_each_relaxation_energy_from_ions_beyond_the_cell_eV": 0.01, "states": [{"charge": 1, "net_spin_μB": 0, "structure_in_HSE06": "One Ga lies on a 4-fold site of As, with 4 Ga at 2.37 to 3.04 Å and 1 Li at 2.56 Å. One Li lies between the sites, with 3 As at 2.54 to 2.57 Å and 7 Ga at 2.56 to 3.04 Å. Those two atoms are 2.56 Å apart.", "relaxation_energy_eV": {"HSE06": 0.16, "DD-r²SCAN": 0.09, "HISS": 0.28, "r²SCAN": 0.05}, "phonon_energy_meV": {"HSE06": 11, "DD-r²SCAN": 11, "HISS": 13, "r²SCAN": 13}, "Huang_Rhys_factor": {"HSE06": 13.0, "DD-r²SCAN": 7.5, "HISS": 21.0, "r²SCAN": 3.5}}, {"charge": 0, "net_spin_μB": 1, "structure_in_HSE06": "One Ga lies on a 4-fold site of As, with 4 Ga at 2.37 to 2.59 Å and 1 Li at 2.49 Å. One Li lies between the sites, with 7 Ga at 2.49 to 2.95 Å and 3 As at 2.54 to 2.56 Å. Those two atoms are 2.49 Å apart.", "relaxation_energy_eV": {"HSE06": 0.37, "DD-r²SCAN": 0.21, "HISS": 0.55, "r²SCAN": 0.08}, "phonon_energy_meV": {"HSE06": 20, "DD-r²SCAN": 18, "HISS": 20, "r²SCAN": 17}, "Huang_Rhys_factor": {"HSE06": 18.0, "DD-r²SCAN": 11.0, "HISS": 28.0, "r²SCAN": 4.3}}], "electron_capture": {"reaction": "Ga_As–Li_i(+1) + e⁻ → Ga_As–Li_i(0)", "centre": "attractive", "energy_released_eV": {"HSE06": 1.16, "DD-r²SCAN": 1.22, "HISS": 1.4, "r²SCAN": 0.94}, "barrier_rests_on_an_extended_curve_in": "HSE06, DD-r²SCAN, HISS and r²SCAN", "barrier_on_the_curves_eV": {"HSE06": 0.32, "DD-r²SCAN": 0.48, "HISS": "0.3 to 0.5, by where the extension begins", "r²SCAN": 0.7}, "Marcus's_barrier_eV": {"r²SCAN": "over 2.5"}, "emitted_light_eV": {"HSE06": 0.79, "DD-r²SCAN": 1.01, "HISS": 0.85, "r²SCAN": 0.86}, "its_width_at_0_K_eV": {"HSE06": 0.21, "DD-r²SCAN": 0.17, "HISS": 0.23, "r²SCAN": 0.1}, "absorbed_light_that_frees_the_carrier_eV": {"HSE06": 1.32, "DD-r²SCAN": 1.31, "HISS": 1.68}, "doubts_on_the_cross_section": "In HSE06 the capture releases over three times its relaxation energy, where one vibration gives far too little, and other routes usually take over. With the coupling at Ga_As–Li_i(+1) instead, HSE06 gives 4.3e-20 cm². An attractive centre often captures much faster through its hydrogen-like states.", "direct_multiphonon_cross_section_at_300_K_cm²": {"HSE06": 2.4e-21, "DD-r²SCAN": 6.5e-24, "r²SCAN": "under 1e-24"}, "its_range_among_the_hybrids_in_decades": 2.6, "in_HSE06": {"coupling_eV_per_u½Å": 0.0007, "coupling_taken_at": "Ga_As–Li_i(0)", "Sommerfeld_factor_at_300_K": 3.2, "coefficient_at_300_K_cm³_per_s": 1.1e-13, "cross_section_cm²": {"150 K": 3.6e-24, "450 K": 4.3e-20}, "its_activation_energy_near_300_K_eV": 0.21}}, "hole_capture": {"reaction": "Ga_As–Li_i(0) + h⁺ → Ga_As–Li_i(+1)", "centre": "neutral", "energy_released_eV": {"HSE06": 0.19, "DD-r²SCAN": 0.13, "HISS": 0.32, "r²SCAN": 0.02}, "barrier_rests_on_an_extended_curve_in": "HSE06 and HISS", "barrier_on_the_curves_eV": {"HSE06": 0.0, "DD-r²SCAN": "not found, as too few points count", "HISS": 0.0, "r²SCAN": 0.01}, "Marcus's_barrier_eV": {"r²SCAN": 0.01}, "absorbed_light_that_frees_the_carrier_eV": {"HSE06": 0.56, "DD-r²SCAN": 0.34, "HISS": 0.87, "r²SCAN": 0.1}, "doubts_on_the_cross_section": "A value over 7.3e-14 cm² passes what s-wave scattering allows at 300 K, so it only shows that the capture is very fast.", "direct_multiphonon_cross_section_at_300_K_cm²": {"HSE06": 1.8e-13, "HISS": 2.2e-13, "r²SCAN": 2e-14}, "its_range_among_the_hybrids_in_decades": 0.1, "in_HSE06": {"coupling_eV_per_u½Å": 0.029, "coupling_taken_at": "Ga_As–Li_i(+1)", "Sommerfeld_factor_at_300_K": 1.0, "coefficient_at_300_K_cm³_per_s": 2.8e-06, "cross_section_cm²": {"150 K": 3e-13, "450 K": 1.3e-13}, "its_activation_energy_near_300_K_eV": -0.02}}, "agreement_between_methods": {"the_level_lies": {"in the gap's lower half": "HSE06, DD-r²SCAN, HISS and r²SCAN"}, "the_lower_barrier_on_the_curves_is": {"the hole's": "HSE06 and r²SCAN"}, "the_electron's_capture_is": {"inverted": "HSE06, DD-r²SCAN, HISS and r²SCAN"}, "the_hole's_capture_is": {"inverted": "HSE06, DD-r²SCAN and HISS", "not inverted": "r²SCAN"}, "range_of_λ_among_the_hybrids_as_percent_of_its_mean": 95}, "atoms_in_HSE06": {"orbital_that_takes_the_carrier": "By Löwdin's projections at x = 0.5 and one k-point, which can make like atoms differ, it has 20% on Ga1 (mostly p) and 19% on Ga8 (mostly p), and 15% on the half of the atoms that is furthest from the defect.", "bonds_and_near_distances_that_change_most_Å_from_+1_to_0": ["Ga8–Ga1 3.041 → 2.590", "Ga8–Li1 3.039 → 2.833", "Ga1–Li1 2.555 → 2.491", "As3–Ga8 2.431 → 2.487", "Ga9–As3 2.519 → 2.478", "Ga8–As4 2.410 → 2.451"], "columns": "atom | place at x = 0, in Å from the defect's middle | move to x = 1, in Å | moments at x = 0 and 1, in μB | Bader charges likewise", "nearest_atoms": ["Li1 | -0.77 0.68 -0.77 | -0.01 -0.03 -0.01 | 0.00 0.01 | 0.85 0.85", "Ga1 | 0.77 -0.68 0.77 | -0.09 -0.10 -0.09 | 0.00 0.20 | -0.15 -0.19", "Ga2 | 2.03 -2.23 2.03 | -0.02 0.03 -0.02 | 0.00 0.01 | 0.58 0.58", "Ga3 | 2.00 0.59 -0.94 | -0.01 0.00 0.07 | 0.00 0.04 | 0.48 0.48", "Ga4 | -0.94 0.59 1.99 | 0.07 0.00 0.00 | 0.00 0.04 | 0.48 0.48", "As1 | -2.31 2.14 0.61 | 0.01 -0.02 0.00 | 0.00 0.00 | -0.94 -0.94", "As2 | 0.61 2.14 -2.31 | 0.00 -0.02 0.01 | 0.00 0.00 | -0.94 -0.94", "As3 | -2.30 -0.70 -2.30 | 0.01 -0.05 0.01 | 0.00 0.04 | -0.93 -0.94", "Ga5 | -0.84 3.56 -0.84 | 0.00 -0.01 0.00 | 0.00 0.00 | 0.78 0.77", "Ga6 | -0.81 0.71 -3.75 | -0.02 -0.02 0.03 | 0.00 0.00 | 0.78 0.78", "Ga7 | -3.75 0.71 -0.81 | 0.03 -0.02 -0.02 | 0.00 0.00 | 0.78 0.78", "Ga8 | -1.03 -2.34 -1.03 | 0.17 0.15 0.17 | 0.00 0.18 | 0.66 0.55", "As4 | -2.25 -3.58 0.65 | 0.00 -0.01 -0.04 | 0.00 0.05 | -0.78 -0.80", "Ga9 | -3.73 -2.21 -3.73 | 0.01 0.01 0.01 | 0.00 0.01 | 0.81 0.82"]}, "curves_in_HSE06": {"columns": "x | Q in u½Å | the cell's energy in eV above its own minimum, of Ga_As–Li_i(+1) | of Ga_As–Li_i(0). Brackets mark a point that the curve leaves out, as one charge's electrons are changing their state there or before it, and a dash one that wasn't obtained.", "points": ["-3.36 | -10.82 | 2.597 | –", "-2.54 | -8.17 | 1.412 | –", "-1.76 | -5.65 | 0.631 | (1.785)", "-0.97 | -3.11 | 0.173 | 1.142", "0.00 | 0.00 | 0.000 | 0.359", "0.25 | 0.80 | 0.009 | 0.213", "0.50 | 1.61 | 0.037 | 0.100", "0.75 | 2.41 | 0.081 | 0.027", "1.00 | 3.22 | 0.146 | 0.000", "1.58 | 5.09 | (0.431) | 0.194", "2.02 | 6.50 | – | 0.649", "2.35 | 7.56 | – | 1.537", "2.59 | 8.35 | – | 2.670"]}, "host_crystal": {"primitive_cell_Å": ["2.8340 -2.8341 0.0000", "-2.8340 0.0000 -2.8340", "2.8340 2.8341 0.0000"], "supercell_matrix": [[3, 6, 3], [3, 0, 3], [3, 0, -3]], "nearest_image_Å": 17, "means_over_directions_in_r²SCAN": {"optical_permittivity": 11.67, "static_permittivity": 13.6, "mean_longitudinal_optical_phonon_meV": 36}, "masses_of_one_band_and_valley_in_HSE06": {"electron": {"density_of_states": 0.061, "harmonic_mean": 0.061}, "hole": {"density_of_states": 0.58, "harmonic_mean": 0.13}}}, "notes_on_the_results": {"notes_with_values_in_HSE06_unless_they_name_another_method": ["In the search for starts Ga_As–Li_i(+1) had another spin within 0.1 eV, so its spin is undecided.", "In r²SCAN the search's lowest Ga_As–Li_i(+1) had a net spin of 2 μB, but that method's values here are at HSE06's spin.", "In HISS the range of the electron's barrier includes an extension from a point at which two orbitals seem to mix, which tends to be too high.", "In this host bonds that should be equal can come out slightly unequal. "]}, "run_times": ["HSE06 relaxation and search for lower electronic states in our DFT code, 3 runs (217 atoms): 27 to 43 s each on one H100.", "HSE06 in our DFT code: both charges' relaxations, the points of both curves, and the searches for lower electronic states (217 atoms): 316 s on one H100.", "HSE06 relaxation of the perfect supercell, and band edges in the primitive cell, in our DFT code (216 atoms): 13 s on one H200.", "HSE06 electron–phonon couplings with the band edges in our DFT code (217 atoms): 172 s on one H100.", "DD-r²SCAN in our DFT code: both charges' relaxations, the points of both curves, and the searches for lower electronic states (217 atoms): 382 s on one H100.", "DD-r²SCAN relaxation of the perfect supercell, and band edges in the primitive cell, in our DFT code (216 atoms): 17 s on one H100.", "HISS in our DFT code: both charges' relaxations, the points of both curves, and the searches for lower electronic states (217 atoms): 385 s on one H100.", "HISS relaxation of the perfect supercell, and band edges in the primitive cell, in our DFT code (216 atoms): 24 s on one H100.", "r²SCAN in our DFT code: both charges' relaxations, the points of both curves, and the searches for lower electronic states (217 atoms): 2,271 s on 32 vCPUs (Intel Xeon 6975P-C).", "r²SCAN relaxation of the perfect supercell, and band edges in the primitive cell, in our DFT code (216 atoms): 34 s on 32 vCPUs (AMD EPYC)."]}